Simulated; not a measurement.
{"formula": "CaAl2Se4", "space_group": "Cccm", "property": "electronic permittivity and Born charges", "method": {"name": "HSE06 perturbation theory, with the ions held, on the structure from r²SCAN+rVV10", "program": "dft", "known_error": "In our tests of HSE06 on 19 crystals without moments, the electronic permittivity was typically 2% from the measured one, and at worst 35% too low."}, "notes": ["Those differ slightly, which adds to the error of any difference between the runs, and can by itself fail a check.", "The indices and the reflectance, at normal incidence, hold well below the gap and above the vibrations, and the polarisability is by Clausius and Mossotti's relation. A single permittivity is a mean over directions, and the single index and the reflectance follow from the mean electronic permittivity. The principal indices are listed lowest first, and the birefringence is their spread.", "Tensors have x along a and y in the plane of a and b, and a Born tensor is that of the atom at its site's listed position, with a row for each direction of the field. An element's sites are numbered in the structure's order.", "The structure's stability wasn't tested in HSE06.", "The remaining notes are on the crystal's structure and ground state.", "The gap in r²SCAN+rVV10 is typically 20 to 30% too narrow, by our tests."], "caution": "The crystal's structure or ground state is in some doubt; see the notes after the results.", "values": {"electronic_permittivity": 5.35, "refractive_index": 2.31, "principal_refractive_indices": [2.256, 2.258, 2.42], "birefringence": 0.165, "reflectance_below_the_gap": 0.157, "electronic_polarisability_Å3_per_formula_unit": 24.6, "electronic_permittivity_tensor": [[5.86, 0, 0], [0, 5.1, 0], [0, 0, 5.09]], "born_charges_e": [{"site": "Ca", "mean": 2.64, "tensor": [[2.01, 0, 0], [0, 2.94, 0], [0, 0, 2.96]]}, {"site": "Al", "mean": 2.49, "tensor": [[3.28, -0.25, 0], [0.02, 2.12, 0], [0, 0, 2.09]]}, {"site": "Se1", "mean": -1.9, "tensor": [[-2.15, -0.34, 0], [-0.35, -1.56, 0], [0, 0, -2.0]]}, {"site": "Se2", "mean": -1.91, "tensor": [[-2.13, 0.21, 0], [0.22, -2.03, 0], [0, 0, -1.57]]}]}, "structure": {"cell": {"a": 6.209, "b": 10.594, "c": 10.605}, "sites": [["Ca", "4a", 0, 0, 0.25], ["Al", "8l", 0.0013, 0.2613, 0], ["Se", "8k", 0.25, 0.25, 0.1724], ["Se", "8l", 0.2327, 0.9215, 0]], "relaxed_in": "r²SCAN+rVV10", "starting_structure": "a calculated one from the Materials Project"}, "ground_state": {"method": "r²SCAN+rVV10", "program": "dft", "energy_above_hull_meV_per_atom": 6, "magnetic_order": "none"}, "notes_on_the_results": {"notes": ["The field's first k-mesh was too coarse, so HSE06's response is from a finer one.", "The remaining notes are on the crystal's structure and ground state.", "The crystal lies 6 meV per atom above another structure of this formula, one from OQMD in space group Fddd."]}, "run_times": {"this_property": ["HSE06 single point (14 atoms, 8 k-points): 9 s on 16 vCPUs (AMD EPYC).", "HSE06 DFPT permittivity and Born charges with their ground state (14 atoms, 8 k-points): 9.3 min on 16 vCPUs (AMD EPYC).", "r²SCAN DFPT permittivity and Born charges with their ground state (14 atoms, 8 k-points): 73 s on 4 vCPUs (AMD EPYC).", "r²SCAN DFPT permittivity and Born charges with their ground state (14 atoms, 32 k-points, further k-points of its own for the field's response): 71 s on 4 vCPUs (Intel Xeon Platinum 8259CL).", "HSE06 DFPT permittivity and Born charges with their ground state (14 atoms, 32 k-points, further k-points of its own for the field's response): 69 s on 32 vCPUs (AMD EPYC).", "Together these used 3.3 vCPU-hours."]}}